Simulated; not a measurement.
{"formula": "EuTiO3Cl", "space_group": "C2/m", "property": "dielectric response", "method": {"name": "r²SCAN finite displacements for the vibrations and the Born charges, by forces and Berry phases, and HSE06 perturbation theory for the electronic permittivity, at 0 K, in its magnetic order", "program": "dft", "known_error": "In our tests of this method on magnetic insulators in which HSE06 gave a value, most of them with a U, the electronic permittivity was typically 5% from the measured one (12 crystals, whose mean errors reached 10%), and the static one typically 7% (15, many measured at room temperature, whose mean errors reached 21%)."}, "notes": ["Perturbation theory here doesn't take r²SCAN with spin, so the electronic permittivity is HSE06's, on the same structure. In our tests HSE06's electronic permittivity was 5% below the measured one in MnO, but 20 and 51% above it in two compounds of Eu.", "The indices and the reflectance, at normal incidence, hold well below the gap and above the vibrations, and the polarisability is by Clausius and Mossotti's relation. A single permittivity is a mean over directions, and the single index and the reflectance follow from the mean electronic permittivity. The principal indices are listed lowest first, and the birefringence is their spread.", "Tensors have x along a and y in the plane of a and b, and a Born tensor is that of the atom at its site's listed position, with a row for each direction of the field. An element's sites are numbered in the structure's order.", "The listed frequencies are harmonic, at Γ and transverse, with each degenerate set given once. Stability away from Γ wasn't calculated.", "The remaining notes are on the crystal's structure and ground state.", "r²SCAN puts Eu's filled 4f levels too high, which narrows the gap of a compound of divalent Eu or closes it, and its volume can be 5% too small. It also binds trivalent Eu too weakly, by about 0.6 eV for each Eu atom beyond its usual error, in our test against measurement.", "Beside the open 4f shell of trivalent Ce, Eu or Yb, the gap in r²SCAN usually opens at the 4f levels, and was 4 to 8 times too narrow in our tests on five oxides.", "r²SCAN can choose the wrong magnetic order, or give one to a crystal that really has none."], "caution": "Some of these results are doubtful; see the notes after them.", "structure": {"cell": {"a": 9.778, "b": 3.904, "c": 10.104, "beta": 106.62}, "sites": [["Eu", "4i", 0.2209, 0, 0.2043], ["Ti", "4i", 0.3803, 0, 0.5658], ["O", "4i", 0.168, 0, 0.4389], ["O", "4i", 0.3521, 0, 0.7411], ["O", "4i", 0.4233, 0, 0.3794], ["Cl", "4i", 0.112, 0, 0.9017]], "relaxed_in": "r²SCAN", "starting_structure": "a calculated one from the Materials Project"}, "values": {"static_permittivity": 23.1, "electronic_permittivity": 4.14, "ionic_permittivity": 18.9, "refractive_index": 2.04, "principal_refractive_indices": [1.974, 2.053, 2.079], "birefringence": 0.105, "reflectance_below_the_gap": 0.116, "electronic_polarisability_Å3_per_formula_unit": 11.3, "static_permittivity_tensor": [[17.8, 0, -0.7], [0, 39.9, 0], [-0.7, 0, 11.5]], "electronic_permittivity_tensor": [[4.27, 0, -0.14], [0, 4.21, 0], [-0.14, 0, 3.95]], "born_charges_e": [{"site": "Eu", "mean": 4.1, "tensor": [[3.68, 0, 0.33], [0, 4.71, 0], [0.01, 0, 3.91]]}, {"site": "Ti", "mean": 5.22, "tensor": [[6.12, 0, -1.04], [0, 5.57, 0], [-0.27, 0, 3.98]]}, {"site": "O1", "mean": -2.69, "tensor": [[-2.06, 0, -0.14], [0, -4.53, 0], [-0.38, 0, -1.48]]}, {"site": "O2", "mean": -2.7, "tensor": [[-2.01, 0, 1.26], [0, -3.74, 0], [0.88, 0, -2.37]]}, {"site": "O3", "mean": -2.59, "tensor": [[-4.33, 0, -0.52], [0, -1.04, 0], [-0.42, 0, -2.39]]}, {"site": "Cl", "mean": -1.34, "tensor": [[-1.41, 0, 0.11], [0, -0.97, 0], [0.19, 0, -1.65]]}], "infrared_active_frequencies_cm-1": [101, 134, 136, 163, 171, 189, 235, 293, 319, 326, 394, 504, 538, 556, 700], "permittivity_that_each_adds": [5.46, 0.87, 0.05, 0.34, 1.61, 0.86, 4.11, 0.6, 1.17, 2.18, 0.26, 0.1, 0.7, 0.38, 0.23], "other_optical_frequencies_cm-1": [80, 84, 95, 144, 148, 188, 189, 192, 219, 290, 311, 389, 428, 464, 472, 569, 603, 732], "highest_polar_longitudinal_frequency_cm-1": 796}, "ground_state": {"method": "r²SCAN", "program": "dft", "energy_above_hull_meV_per_atom": 0, "magnetic_order": "ferromagnetic", "kind_of_order_is_decided_in_this_method": false}, "notes_on_the_results": {"notes": ["Of the 18.9 that the ions add to the mean permittivity, 5.46 comes from the vibration at 101 cm⁻¹ (kinetic energy 73% Ti and 15% Eu), 4.11 from that at 235 cm⁻¹ (84% O) and 2.18 from that at 326 cm⁻¹ (96% O). The polar vibrations' mean frequency, weighted by what each adds and taken over inverse squares, is 154 cm⁻¹.", "The lowest optical vibration's kinetic energy is 72% Eu, 12% Ti and 11% Cl, and the highest one's 95% O.", "Where the gap without exact exchange is narrow or closed, as it is here, HSE06's electronic permittivity can be far off.", "The structure's symmetry forbids piezoelectricity.", "For comparison, the crystal was relaxed again and calculated wholly in PBEsol, with a U of 8.8 eV on Eu. Its volume there is 1.8% smaller. Its gap on the k-mesh is then 2.67 eV. That gives a mean electronic permittivity of 4.76 and a static one of 25.6, with the lowest vibration at 75 cm⁻¹. That relaxation, and any run in PBEsol with phonons or Berry phases, count in this record's times, but not in its values.", "The remaining notes are on the crystal's structure and ground state.", "Its Eu has a moment of about 6 μB, which marks it as trivalent, or nearly so. The real trivalent ion has no moment in its ground state, since its orbital moment, which is left out here, cancels its spin. r²SCAN also puts its one empty majority-spin 4f level at or just above the Fermi level, which closes any real gap or makes it far too narrow.", "The magnetic order is undecided, since the lowest states are too close to rank with confidence.", "The gap depends on the order: in r²SCAN and on the same k-points, another state, with opposed spins and no net moment, has a gap that is 0.06 eV wider."]}, "run_times": {"this_property": ["r²SCAN finite-difference Γ-point phonons with their ground state (12 atoms, 200 k-points, spin-polarised): 9.9 min on 16 vCPUs (Intel Xeon).", "r²SCAN single point with Berry-phase polarisation, 25 runs (12 atoms, 10×10×10 k-mesh, spin-polarised): 50 s to 5.7 min each on 16 vCPUs, summing to 68 min.", "HSE06 single point (12 atoms, 48 k-points, spin-polarised): 68 s on 16 vCPUs (Intel Xeon).", "HSE06 DFPT permittivity and Born charges with their ground state (12 atoms, 48 k-points, further k-points of its own for the field's response, spin-polarised): 18 min on 32 vCPUs (Intel Xeon).", "PBEsol+U single point, 5 runs (12 atoms, spin-polarised): from 9 s (30 k-points, light settings) to 29 s (200 k-points) on 4 vCPUs (AMD EPYC), summing to 75 s.", "PBEsol+U search for the lowest filling of the orbitals, 2 runs (12 atoms, 16 k-points, spin-polarised, light settings): 18 to 66 s each on 4 vCPUs (AMD EPYC).", "PBEsol+U relaxation (12 atoms, 48 k-points, spin-polarised, 6 steps): 20 s on 4 vCPUs (AMD EPYC).", "PBEsol+U single point with band energies, 2 runs (12 atoms, 200 k-points, spin-polarised): 10 s (bands at 33 k-points) and 22 s (bands at 147 k-points) on 16 vCPUs (AMD EPYC).", "PBEsol+U single point with band energies (12 atoms, 200 k-points, bands at 10 k-points, spin-polarised): 20 s on 4 vCPUs (AMD EPYC).", "PBEsol+U DFPT Γ-point phonons, permittivity and Born charges with their ground state (12 atoms, 98 k-points, 128-point k-mesh for the field's response in a reduced basis, 320-point k-mesh for the sum of the electric susceptibility, spin-polarised): 21 min on 16 vCPUs (Intel Xeon).", "Together these used 37 vCPU-hours."]}}